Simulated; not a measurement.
{"series": "added Br (1/8 for each (1×1) cell), on bare B2 (110) faces of the class: metal", "what_changes": "the material, and with it the slab's cell and thickness", "about": "These values are gathered from the members' own records, and the series may have further members that aren't given here. A pair of members is compared in the methods that have both. The methods disagree on it if two put it in opposite orders, each by more than any stated margin, and it's otherwise too close to tell if one is within that margin. Signs are counted likewise. A percentage is null where the mean size is within the margin. Agreement between methods doesn't show that they're right.", "quantities": [{"quantity": "the mean energy of 1/2 Br₂(g) → Br(surface), in eV", "methods_and_checks": ["r²SCAN+rVV10, on the lowest structures that a search on learned potentials and DFT's relaxations found. A mean or a change counts from the starting surface. RPBE and rev-vdW-DF2 are single points on the r²SCAN+rVV10 structures and lattice, and of those only rev-vdW-DF2 has dispersion. The cell keeps the untreated lattice, so a modified layer can be strained. Energies have no zero-point, thermal or spin–orbit terms, and none is a barrier. Against measurements, r²SCAN+rVV10 overbound atoms on metals by a mean 12% of their bonds (28% for halogens), where RPBE erred by 5%, and its shifts of levels were off by 38%. Both missed our marks."], "members": [{"member": "bare NiAl(110), at 1.1 per nm²", "note": "The added atoms lie on the surface, and break none of its back bonds.", "r²SCAN+rVV10": -1.92, "RPBE": -1.23, "rev-vdW-DF2": -1.68}, {"member": "bare RuAl(110), at 1.0 per nm²", "note": "The added atoms lie on the surface, and break none of its back bonds. Its own record lists a doubt.", "r²SCAN+rVV10": -2.35, "RPBE": -1.72, "rev-vdW-DF2": -2.16}], "agreement": {"margin": 0.03, "all methods": {"on_each_member's_sign": {"agree": 2, "disagree": 0}, "on_each_pair's_order": {"agree": 1, "disagree": 0}}, "RPBE against r²SCAN+rVV10": {"on_each_member's_sign": {"agree": 2, "disagree": 0}, "on_each_pair's_order": {"agree": 1, "disagree": 0}, "mean_difference": 0.66, "mean_absolute_difference_as_percent_of_the_mean_size": 30.9, "mean_absolute_difference_in_changes_between_members_as_percent_of_their_mean_size": 14.0}, "rev-vdW-DF2 against r²SCAN+rVV10": {"on_each_member's_sign": {"agree": 2, "disagree": 0}, "on_each_pair's_order": {"agree": 1, "disagree": 0}, "mean_difference": 0.215, "mean_absolute_difference_as_percent_of_the_mean_size": 10.1, "mean_absolute_difference_in_changes_between_members_as_percent_of_their_mean_size": 11.6}}}, {"quantity": "the change of the work function, in eV", "methods_and_checks": ["r²SCAN+rVV10, on the lowest structures that a search on learned potentials and DFT's relaxations found. A mean or a change counts from the starting surface. RPBE and rev-vdW-DF2 are single points on the r²SCAN+rVV10 structures and lattice, and of those only rev-vdW-DF2 has dispersion. The cell keeps the untreated lattice, so a modified layer can be strained. Energies have no zero-point, thermal or spin–orbit terms, and none is a barrier. Against measurements, r²SCAN+rVV10 overbound atoms on metals by a mean 12% of their bonds (28% for halogens), where RPBE erred by 5%, and its shifts of levels were off by 38%. Both missed our marks."], "members": [{"member": "bare NiAl(110), at 1.1 per nm²", "r²SCAN+rVV10": -0.13, "RPBE": -0.11, "rev-vdW-DF2": -0.1}, {"member": "bare RuAl(110), at 1.0 per nm²", "note": "Its own record lists a doubt.", "r²SCAN+rVV10": 0.06, "RPBE": 0.07, "rev-vdW-DF2": 0.05}], "agreement": {"margin": 0.03, "all methods": {"on_each_member's_sign": {"agree": 2, "disagree": 0}, "on_each_pair's_order": {"agree": 1, "disagree": 0}}, "RPBE against r²SCAN+rVV10": {"on_each_member's_sign": {"agree": 2, "disagree": 0}, "on_each_pair's_order": {"agree": 1, "disagree": 0}, "mean_difference": 0.015, "mean_absolute_difference_as_percent_of_the_mean_size": 15.8, "mean_absolute_difference_in_changes_between_members_as_percent_of_their_mean_size": 5.3}, "rev-vdW-DF2 against r²SCAN+rVV10": {"on_each_member's_sign": {"agree": 2, "disagree": 0}, "on_each_pair's_order": {"agree": 1, "disagree": 0}, "mean_difference": 0.01, "mean_absolute_difference_as_percent_of_the_mean_size": 21.1, "mean_absolute_difference_in_changes_between_members_as_percent_of_their_mean_size": 21.1}}}]}